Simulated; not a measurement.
{"film": "amorphous La₂Si₂O₇", "guest": "Ru", "method": "Plane-wave PAW DFT in our DFT code, at Γ, in fixed periodic cells with one added atom of the guest. Many starts were proposed by a learned potential, and r²SCAN found every structure here, with a cutoff of 330 eV, coarse grids and a held total spin. Energies are single points at those structures, with a free spin and the program's search for lower electronic states, in r²SCAN, r²SCAN+rVV10 and PBEsol at 570 eV, and in HSE06 and DD-PBE0 at 510 eV. (The cutoffs are smooth, and the program's warnings quote their upper ends, 10% higher.) Another method may prefer another site, spin or path than r²SCAN's. DD-PBE0 is PBE0 with 1/ε∞ of exact exchange, here 0.31. A full shell with a wide gap was tested for a magnetic state only in r²SCAN. There is no spin–orbit coupling, and no thermal or zero-point term. A cell's highest filled and lowest empty Kohn–Sham levels are given where they lie at the guest, shifted for its images, which can put them outside the gap.", "cells": "The film is modelled by 6 periodic cells, with no surface, which were chosen from 8 for a low energy, a wide gap and few dangling bonds. First the learned potential PET-MAD-S 1.6 quenched them from the melt at a median rate of about 70 K/ps, with springs to keep hot anions from pairing. r²SCAN, in an earlier build of our DFT code, then aged each by keeping whichever of over 100 local disturbances lowered it, and r²SCAN+rVV10 relaxed it to zero stress. This record uses 2 of them.", "check_against_measurements": "We found no measured energy of solution or charge level to check these against. Ten ions' bonds in silica, two silicate glasses and As₂Se₃ were a mean of 3.7% from those in X-ray absorption, and mostly too long, which missed our mark of 3%. The measured ions have compensating charges nearby, which these lack, and six are in a glass of another composition.", "known_errors": "Cells scatter by a median 0.14 eV, and in 10 trials another seed's first search moved the stablest energy by a mean of 0.15 eV (each about 6% of a typical one), and at worst by 0.65 eV. In cells four times as large, 9 energies at charge +1 moved by a mean of 0.02 eV (about 1%), 16 at +2 by 0.10 eV (2%), and 10 at higher charges by 0.25 eV (5%), and at worst by 0.53 eV. About a tenth of charged sites have a potential that is centred away from the guest, and can be further off. VASP's r²SCAN, at the same structures, differed from 21 energies of solution by a mean of 0.04 eV (1.5%). A search twice as hard found a site over 0.1 eV lower for 16 of 81 charges, and ended that much higher for 3. Real films have rarer and deeper sites, and other defects, than a few small cells do, and their density may differ.", "film_alone": {"atoms_in_a_cell": {"La": 20, "O": 70, "Si": 20}, "density_g_per_cm3": 4.71, "r²SCAN_permittivity_at_Γ_as_a_median_of_three_cells": {"static": 13.55, "optical": 3.24}, "gap_at_Γ_eV": {"r²SCAN": 4.78, "r²SCAN+rVV10": 4.72, "PBEsol": 4.19, "HSE06": 6.01, "DD-PBE0": 7.32}}, "definitions": "An energy of solution is that of moving one atom from its own crystal (hcp Ru, relaxed in each semilocal method on a dense mesh), or from the vacuum, to the lowest site found in a cell. Any electrons go to or from the middle of that method's gap. A real contact sets another Fermi level, and each eV higher adds the charge × 1 eV, so a negative energy needn't mean that the metal dissolves. A charge is the whole cell's, and needn't be the guest's oxidation state. Its images are corrected by Kumagai and Oba's scheme. Charges from −1 to +4 were tried. A learned potential relaxed over 100 starts in a cell, in its voids and its bonds, and at each charge r²SCAN relaxed the lowest few and some others. In cell 1 r²SCAN also started from low sites found there for W, Mg and Ga. In cell 2 r²SCAN also started from low sites found there for Fe and Zn. The guest replaces no atom, so a slow reaction with the film could end lower. A charge has values only if r²SCAN leaves no loose electron, hole or spin in the film in at least half of the cells, though the film's own bonds may take up or give a pair of electrons. A level under 0 or over the gap lies in a band. Two of the film's atoms count as bonded up to 0.33 Å over their covalent radii's sum, unless both are Si, Ge, B or P and they share two or more N, O or C neighbours. A bond is listed as broken or made only if their distance also changes by over 0.5 Å, and a metal's contacts with metals, Si or Ge aren't listed.", "stablest_charge_at_mid-gap": {"r²SCAN": "+2", "r²SCAN+rVV10": "+2", "PBEsol": "+2", "HSE06": "+2", "DD-PBE0": "+2"}, "its_mean_energy_of_solution_eV": {"from_its_crystal": {"r²SCAN": 1.74, "r²SCAN+rVV10": 1.6, "PBEsol": 2.39}, "from_the_free_atom": {"r²SCAN": -4.53, "r²SCAN+rVV10": -5.07, "PBEsol": -5.37, "HSE06": -4.05, "DD-PBE0": -4.15}}, "references'_moments_μB": {"the_free_atom": 4.0}, "mean_charge_levels_over_the_valence_edge_eV": {"r²SCAN": {"+4/+3": 0.91, "+3/+2": 2.08, "+2/0": 3.2, "0/−1": 3.61}, "r²SCAN+rVV10": {"+4/+3": 0.91, "+3/+2": 2.08, "+2/0": 3.2, "0/−1": 3.6}, "PBEsol": {"+4/+3": 0.83, "+3/+2": 1.71, "+2/0": 2.74, "0/−1": 3.18}, "HSE06": {"+4/+3": 1.46, "+3/+2": 2.8, "+2/0": 3.99, "0/−1": 4.43}, "DD-PBE0": {"+4/+3": 2.1, "+3/+2": 3.55, "+2/0": 4.79, "0/−1": 5.24}}, "methods_agree_on": {"the_stablest_charge": true, "the_sign_from_its_crystal": true, "the_sign_from_the_free_atom": true}, "by_charge": {"−1": {"mean_from_its_crystal_eV": {"r²SCAN": 4.58, "r²SCAN+rVV10": 4.51, "PBEsol": 4.78}, "mean_from_the_free_atom_eV": {"r²SCAN+rVV10": -2.16, "PBEsol": -2.99, "HSE06": -0.64, "DD-PBE0": -0.32}, "r²SCAN_lowest_sites": {"cell 1": {"charge_correction_in_that_eV": 0.18, "film's_bonds_changed": {"broken": {"La–O": 2}, "made": {"La–O": 2}}, "neighbours_Å": "O 2.03, O 2.12, La 2.43, O 2.58", "guest's_Bader_charge_e": -0.06, "cell's_moment_μB": 1.0, "guest's_Hirshfeld_moment_μB": 0.84, "highest_filled_level": {"over_the_film's_valence_edge_eV": 3.29, "share_on_the_guest": 0.69}, "lowest_empty_level": {"over_the_film's_valence_edge_eV": 4.64, "share_on_the_guest": 0.57}, "atoms_within_3.6_Å_of_the_guest_xyz": "O -1.14 0.66 1.54; O 0.33 -1.30 -1.64; La 0.76 2.04 -1.09; O 2.24 -1.21 0.41; La 0.68 1.86 2.44; La 0.94 -3.14 -0.20; La -2.08 -1.47 2.09; O -3.24 0.12 -1.11; O -0.82 3.29 0.69; O 2.95 1.01 -1.57; La -2.88 1.85 0.66; Si 0.70 -1.30 -3.17; O -0.69 -3.17 1.39"}, "cell 2": {"charge_correction_in_that_eV": 0.11, "film's_bonds_changed": {"broken": {"La–O": 1, "Si–O": 1}, "made": {"La–O": 4}}, "guest's_Bader_charge_e": 0.12, "cell's_moment_μB": 1.0, "guest's_Hirshfeld_moment_μB": 0.91, "highest_filled_level": {"over_the_film's_valence_edge_eV": 2.46, "share_on_the_guest": 0.66}, "lowest_empty_level": {"over_the_film's_valence_edge_eV": 3.85, "share_on_the_guest": 0.72}}}}, "0": {"mean_from_its_crystal_eV": {"r²SCAN": 3.36, "r²SCAN+rVV10": 3.27, "PBEsol": 3.69}, "mean_from_the_free_atom_eV": {"r²SCAN": -2.91, "r²SCAN+rVV10": -3.4, "PBEsol": -4.08, "HSE06": -2.07, "DD-PBE0": -1.9}, "r²SCAN_lowest_sites": {"cell 1": {"from_its_crystal_eV": 3.31, "film's_bonds_changed": {"made": {"La–O": 1}}, "neighbours_Å": "O 2.09, O 2.10, O 2.16, O 2.26, La 2.90", "guest's_Bader_charge_e": 0.27, "cell's_moment_μB": 0, "highest_filled_level": {"over_the_film's_valence_edge_eV": 2.57, "share_on_the_guest": 0.7}, "lowest_empty_level": {"over_the_film's_valence_edge_eV": 4.73, "share_on_the_guest": 0.38}, "atoms_within_3.6_Å_of_the_guest_xyz": "O -1.96 0.68 -0.27; O 1.97 -0.34 -0.66; O 0.78 1.19 1.62; O -0.56 -1.53 -1.56; La -0.50 -0.79 2.75; La -1.27 0.66 -2.74; La 2.04 2.34 -0.11; La -1.40 2.40 1.46; Si 2.18 -0.54 -2.25; Si -3.22 -0.05 0.49; Si 0.44 -2.74 -2.03; O 0.24 2.81 -1.97; O 1.30 0.42 -3.20; O 0.99 -2.45 2.34; La 2.60 -2.28 0.78"}, "cell 2": {"film's_bonds_changed": {"broken": {"La–O": 1}}, "neighbours_Å": "O 1.96, O 2.12, O 2.55", "guest's_Bader_charge_e": 0.13, "cell's_moment_μB": 2.0, "guest's_Hirshfeld_moment_μB": 1.71, "highest_filled_level": {"over_the_film's_valence_edge_eV": 2.49, "share_on_the_guest": 0.7}, "lowest_empty_level": {"over_the_film's_valence_edge_eV": 3.9, "share_on_the_guest": 0.67}, "atoms_within_3.6_Å_of_the_guest_xyz": "O -0.12 1.48 -1.28; O -0.06 -0.97 1.89; O 0.54 -2.46 -0.39; Si 1.10 -0.31 2.76; La -2.36 2.00 -0.35; La -0.42 0.10 -3.15; O -2.17 1.28 1.94; La -1.33 -2.79 0.96; La 2.87 -1.52 -0.30; O 0.89 1.35 2.86; O 3.06 0.83 -0.92; La 1.53 2.94 -0.29; Si 0.57 -2.88 -1.95; O 2.56 -0.78 2.35; O -0.70 3.46 0.60"}}}, "+1": {"mean_from_its_crystal_eV": {"r²SCAN": 2.65, "r²SCAN+rVV10": 2.52, "PBEsol": 3.14}, "mean_from_the_free_atom_eV": {"r²SCAN": -3.62, "r²SCAN+rVV10": -4.15, "PBEsol": -4.63, "HSE06": -2.95, "DD-PBE0": -2.92}, "r²SCAN_lowest_sites": {"cell 1": {"from_its_crystal_eV": 2.33, "charge_correction_in_that_eV": 0.09, "film's_bonds_changed": {"broken": {"La–O": 42, "Si–O": 2}, "made": {"La–O": 38, "Si–O": 2}}, "guest's_Bader_charge_e": 0.67, "cell's_moment_μB": 1.0, "guest's_Hirshfeld_moment_μB": 0.96, "highest_filled_level": {"over_the_film's_valence_edge_eV": 3.2, "share_on_the_guest": 0.72}, "lowest_empty_level": {"over_the_film's_valence_edge_eV": 4.17, "share_on_the_guest": 0.68}, "atoms_within_3.6_Å_of_the_guest_xyz": "O 0.17 0.72 -1.87; O 1.87 -0.90 -0.29; O -1.92 0.60 0.61; O -0.09 -1.19 1.77; O -0.91 -2.63 -1.39; Si 3.19 0.05 -0.01; La -1.10 2.47 1.84; Si -3.34 -0.10 0.32; Si -0.12 -0.63 3.33; O 2.99 1.67 -0.19; La -0.58 -1.02 -3.30"}}}, "+2": {"mean_from_its_crystal_eV": {"r²SCAN": 1.74, "r²SCAN+rVV10": 1.6, "PBEsol": 2.39}, "mean_from_the_free_atom_eV": {"r²SCAN": -4.53, "r²SCAN+rVV10": -5.07, "PBEsol": -5.37, "HSE06": -4.05, "DD-PBE0": -4.15}, "r²SCAN_lowest_sites": {"cell 1": {"from_its_crystal_eV": 1.26, "charge_correction_in_that_eV": 0.33, "film's_bonds_changed": {"broken": {"La–O": 43, "Si–O": 2}, "made": {"La–O": 42, "Si–O": 2}}, "neighbours_Å": "O 1.87, O 2.09, O 2.09, O 2.10", "guest's_Bader_charge_e": 1.07, "cell's_moment_μB": 2.0, "guest's_Hirshfeld_moment_μB": 1.62, "highest_filled_level": {"over_the_film's_valence_edge_eV": 2.15, "share_on_the_guest": 0.81}, "lowest_empty_level": {"over_the_film's_valence_edge_eV": 3.7, "share_on_the_guest": 0.69}, "atoms_within_3.6_Å_of_the_guest_xyz": "O 0.11 0.75 -1.71; O 0.00 -1.15 1.74; O 1.89 -0.85 -0.25; O -1.84 0.70 0.75; O -0.92 -2.63 -1.40; Si 3.18 0.12 0.08; Si -3.26 -0.02 0.45; Si 0.02 -0.48 3.27; O 2.87 1.74 -0.03; O 0.23 1.11 3.18; La -1.11 2.64 2.00; La -0.63 -1.02 -3.34"}, "cell 2": {"charge_correction_in_that_eV": 0.23, "film's_bonds_changed": {"broken": {"La–O": 7, "Si–O": 1}, "made": {"La–O": 5, "Si–O": 1}}, "guest's_Bader_charge_e": 1.17, "cell's_moment_μB": 2.0, "guest's_Hirshfeld_moment_μB": 1.58, "highest_filled_level": {"over_the_film's_valence_edge_eV": 1.52, "share_on_the_guest": 0.65}, "lowest_empty_level": {"over_the_film's_valence_edge_eV": 3.08, "share_on_the_guest": 0.67}}}}, "+3": {"mean_from_its_crystal_eV": {"r²SCAN": 2.05, "r²SCAN+rVV10": 1.89, "PBEsol": 2.78}, "mean_from_the_free_atom_eV": {"r²SCAN": -4.22, "r²SCAN+rVV10": -4.78, "PBEsol": -4.99, "HSE06": -3.85, "DD-PBE0": -4.04}, "r²SCAN_lowest_sites": {"cell 1": {"from_its_crystal_eV": 1.51, "charge_correction_in_that_eV": 0.87, "film's_bonds_changed": {"broken": {"La–O": 42, "Si–O": 2}, "made": {"La–O": 42, "Si–O": 2}}, "neighbours_Å": "O 1.83, O 2.06, O 2.08, O 2.10, O 2.56", "guest's_Bader_charge_e": 1.52, "cell's_moment_μB": 3.0, "guest's_Hirshfeld_moment_μB": 2.25, "highest_filled_level": {"over_the_film's_valence_edge_eV": 0.93, "share_on_the_guest": 0.8}, "lowest_empty_level": {"over_the_film's_valence_edge_eV": 2.49, "share_on_the_guest": 0.7}, "atoms_within_3.6_Å_of_the_guest_xyz": "O 0.10 0.85 -1.62; O 0.04 -1.05 1.78; O 1.94 -0.74 -0.17; O -1.75 0.87 0.77; O -0.72 -2.18 -1.14; Si 3.20 0.29 0.15; Si -3.20 0.17 0.51; Si 0.09 -0.27 3.25; O 0.35 1.30 2.99; O 2.75 1.88 0.16; O -3.19 -1.46 0.59; La -0.61 -0.85 -3.42; Si 0.04 -3.52 -0.66"}, "cell 2": {"charge_correction_in_that_eV": 0.6, "film's_bonds_changed": {"broken": {"La–O": 8, "Si–O": 1}, "made": {"La–O": 7, "Si–O": 1}}, "neighbours_Å": "O 1.86, O 1.99, O 2.00, O 2.21, O 2.25", "guest's_Bader_charge_e": 1.52, "cell's_moment_μB": 3.0, "guest's_Hirshfeld_moment_μB": 2.2, "highest_filled_level": {"over_the_film's_valence_edge_eV": 0.77, "share_on_the_guest": 0.66}, "lowest_empty_level": {"over_the_film's_valence_edge_eV": 2.12, "share_on_the_guest": 0.65}, "atoms_within_3.6_Å_of_the_guest_xyz": "O -0.53 -0.34 -1.75; O 0.72 0.52 1.78; O 0.11 -1.91 0.57; O -0.40 2.12 -0.51; O -2.08 0.24 0.82; La 2.09 1.93 -1.39; La -2.65 1.00 -1.45; Si 2.20 1.13 2.07; O 2.99 1.11 0.67; Si 0.87 -2.65 1.83; Si -3.01 -1.05 1.33; La -1.33 0.99 3.03; Si -1.32 3.32 0.23"}}}, "+4": {"mean_from_its_crystal_eV": {"r²SCAN": 3.53, "r²SCAN+rVV10": 3.33, "PBEsol": 4.04}, "mean_from_the_free_atom_eV": {"r²SCAN": -2.75, "r²SCAN+rVV10": -3.34, "PBEsol": -3.72, "HSE06": -2.3, "DD-PBE0": -2.48}, "r²SCAN_lowest_sites": {"cell 1": {"from_its_crystal_eV": 3.11, "charge_correction_in_that_eV": 1.64, "film's_bonds_changed": {"broken": {"La–O": 44, "Si–O": 2}, "made": {"La–O": 42, "Si–O": 2}}, "neighbours_Å": "O 1.80, O 2.00, O 2.02, O 2.04, O 2.25", "guest's_Bader_charge_e": 1.89, "cell's_moment_μB": 4.0, "guest's_Hirshfeld_moment_μB": 2.8, "highest_filled_level": {"over_the_film's_valence_edge_eV": -0.53, "share_on_the_guest": 0.4}, "lowest_empty_level": {"over_the_film's_valence_edge_eV": 0.88, "share_on_the_guest": 0.74}, "atoms_within_3.6_Å_of_the_guest_xyz": "O 0.10 0.90 -1.56; O 1.94 -0.49 -0.04; O -1.59 1.00 0.73; O 0.08 -0.91 1.82; O -0.57 -1.92 -1.03; Si -3.09 0.33 0.56; Si 0.15 -0.09 3.29; Si 3.26 0.52 0.20; O -3.04 -1.29 0.62; O 0.43 1.47 2.99; Si 0.14 -3.33 -0.60; O 2.78 2.10 0.23"}, "cell 2": {"charge_correction_in_that_eV": 1.3, "film's_bonds_changed": {"broken": {"La–O": 8, "Si–O": 1}, "made": {"La–O": 8, "Si–O": 1}}, "neighbours_Å": "O 1.78, O 1.97, O 1.98, O 1.99, O 2.15", "guest's_Bader_charge_e": 1.79, "cell's_moment_μB": 2.0, "guest's_Hirshfeld_moment_μB": 1.37, "highest_filled_level": {"over_the_film's_valence_edge_eV": 0.07, "share_on_the_guest": 0.6}, "lowest_empty_level": {"over_the_film's_valence_edge_eV": 1.33, "share_on_the_guest": 0.6}}}}}, "doubts": ["Some of these results are doubtful; see the notes after them."], "notes_on_the_results": {"doubts": ["At charge 0, the cells' sites rank quite differently in PBEsol than in r²SCAN, so the mean there is probably too high, and its levels unsure."]}, "run_times": ["the guest's starting places, by geometry alone, 2 runs: 11 to 13 s each on 4 vCPUs (AMD EPYC).", "relaxations with a learned potential, and not DFT, 24 runs (111 atoms): 7 to 35 s each on one shared H100.", "relaxations at each charge, in r²SCAN at the searches' cutoff, in our DFT code, 2 runs (111 atoms): 7,599 to 11,956 s each on 16 vCPUs (Intel Xeon 6975P-C, Intel Xeon Platinum 8488C).", "relaxations at each charge, in r²SCAN at the searches' cutoff, in our DFT code, 14 runs (111 atoms): 1,160 to 6,071 s each on 4 vCPUs (AMD EPYC, AMD EPYC 9755, Intel Xeon).", "relaxations of the film with the guest taken out, in r²SCAN at the searches' cutoff, in our DFT code, 9 runs (110 atoms): 265 to 1,620 s each on 4 vCPUs (AMD EPYC 9755).", "single points in r²SCAN, with the search for lower states, in our DFT code, 9 runs (110 atoms): 72 to 316 s each on 8 vCPUs (AMD EPYC 9755).", "single points in r²SCAN, then r²SCAN+rVV10, then PBEsol, with the search for lower states, in our DFT code, 14 runs (110 to 111 atoms): 94 to 550 s each on 8 vCPUs (AMD EPYC, AMD EPYC 9755, Intel Xeon).", "single points in HSE06, then DD-PBE0, with the search for lower states, in our DFT code, 2 runs (110 atoms): 14 to 22 s each on one H200.", "single points in HSE06, then DD-PBE0, with the search for lower states, in our DFT code, 12 runs (111 atoms): 37 to 62 s each on one H100.", "the free atom in r²SCAN, in our DFT code (1 atoms): 29 s on 8 vCPUs (AMD EPYC).", "the free atom in r²SCAN+rVV10, in our DFT code (1 atoms): 34 s on 8 vCPUs (AMD EPYC).", "the free atom in PBEsol, in our DFT code (1 atoms): 9 s on 8 vCPUs (AMD EPYC).", "the free atom in HSE06, in our DFT code (1 atoms): 70 s on 8 vCPUs (AMD EPYC).", "the free atom in DD-PBE0, in our DFT code (1 atoms): 142 s on 8 vCPUs (AMD EPYC).", "the guest's own crystal, relaxed in r²SCAN, in our DFT code (2 atoms): 16 s on 8 vCPUs (AMD EPYC).", "the guest's own crystal, relaxed in r²SCAN+rVV10, in our DFT code (2 atoms): 17 s on 8 vCPUs (AMD EPYC).", "the guest's own crystal, relaxed in PBEsol, in our DFT code (2 atoms): 9 s on 8 vCPUs (AMD EPYC)."]}